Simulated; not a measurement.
{"formula": "RhSb3", "space_group": "Im-3", "property": "the elastic constants, and the bulk, shear and Young's moduli", "method": {"name": "small strains, starting from the crystal as relaxed in BLYP", "program": "our DFT code", "run_in": "BLYP", "as_run": ["Our DFT code strained the relaxed crystal, in BLYP."], "in_general": "The cell is strained slightly along each independent direction, its atoms are relaxed, and the elastic constants are read from the stresses, in the ground state's own method and magnetic order. The moduli are Hill's means for a dense polycrystal at 0 K. They say how a perfect crystal gives at first, and nothing of when it yields or breaks. Our DFT code, VASP or ABINIT gives the forces and stresses, and our own scripts fit the constants to them. Outside our DFT code they also relax the atoms, and they correct VASP's stress for its cutoff."}, "notes": ["Our DFT code strained the relaxed crystal, in BLYP."], "structure": {"cell": {"a": 9.576}, "sites": [["Rh", "8c", 0.25, 0.25, 0.25], ["Sb", "24g", 0, 0.154, 0.3396]], "relaxed_in": "BLYP", "starting_structure": "a measured one from the Crystallography Open Database"}, "values": {"bulk_modulus_in_GPa": 72, "shear_modulus_in_GPa": 46, "Young's_modulus_in_GPa": 114}, "notes_on_the_results": {"notes": ["Elastic constants in GPa (atoms relaxed under strains of about 2%): C₁₁ = 144, C₁₂ = 35.3, C₄₄ = 41.6.", "A polycrystal, by Hill's mean: bulk modulus 71.5 GPa, shear modulus 46.3 GPa, Young's modulus 114 GPa, Poisson's ratio 0.23."]}, "run_times": {"this_calculation": ["Our DFT code, BLYP relaxation in a fixed cell for the elastic constants, 2 runs (16 atoms, 8×8×8 k-mesh, 5 steps): 2.0 min each on 16 vCPUs (AMD EPYC)."]}}